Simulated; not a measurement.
{"formula": "Sc5ZrIn6", "space_group": "Immm", "property": "magnetic ground state among collinear orders", "method": {"name": "r²SCAN", "program": "dft", "known_error": "On metals with no moment on V to Ni or in an f shell in our tests, it told rightly whether a magnet has a net moment or is an antiferromagnet in 4 of 7, gave moments to 7 of 18 that have no magnetic order, and made weak magnets' moments several times too large. Its competing phases and elements may have used any of our builds. Put on one zero, their energies agreed within 0.13 meV per atom in nine of ten, but about one magnetic run in fifty ended in another state."}, "notes": ["The moments are spins alone, and a site's is that within a sphere whose radius is about 0.4 of its atom's shortest bond.", "A label such as Sc1 counts that element's sites, in the structure's order.", "r²SCAN can give a metal moments that are too large, or that the real one lacks, and can choose the wrong order."], "caution": "Some of these results are doubtful; see the notes after them.", "structure": {"cell": {"a": 4.497, "b": 8.79, "c": 13.487}, "sites": [["Sc", "2a", 0, 0, 0], ["Sc", "4i", 0, 0, 0.3346], ["Sc", "4j", 0.5, 0, 0.1677], ["Zr", "2d", 0.5, 0, 0.5], ["In", "4h", 0, 0.2521, 0.5], ["In", "8l", 0, 0.249, 0.1668]], "relaxed_in": "r²SCAN", "starting_structure": "a calculated one from the Alexandria database"}, "values": {"magnetic_order": "antiferromagnetic", "kind_of_order_is_decided_in_this_method": false, "net_moment_μB_per_formula_unit": 0.0, "site_moments_μB": {"Sc1": [0.41, -0.41], "Sc2": [0.44, -0.44], "Sc3": [0.41, -0.41], "Zr": [0.66, -0.66]}, "list_of_orders": [{"order": "the ground state's order (spins opposed in none of the Sc2–Zr pairs at 3.17 Å, none of the Sc2–Sc3 pairs at 3.18 Å, none of the Sc1–Sc3 pairs at 3.19 Å, all of the Sc1–Zr pairs at 4.39 Å and none of the Sc2–Sc2 pairs at 4.46 Å)", "energy_meV_per_magnetic_atom": -2.2}, {"order": "parallel spins", "energy_meV_per_magnetic_atom": 0}, {"order": "spins opposed in all of the Sc2–Sc2 pairs at 4.46 Å (0.4 μB on only 3/5 of the Sc and 0.1 μB on Zr)", "energy_meV_per_magnetic_atom": 17.1}]}, "ground_state": {"method": "r²SCAN", "program": "dft", "energy_above_hull_meV_per_atom": 6}, "notes_on_the_results": {"notes": ["By their coarse meshes of k-points, the list's energies can be several meV off.", "The magnetic order is undecided, since the lowest states are too close to rank with confidence. One of them has a net moment of 3.6 μB per formula unit, and the values are for another. Spins are parallel out to 3.19 Å, and opposed in all of the Sc1–Zr pairs at 4.39 Å and in all of the Sc2–Sc3 pairs at 4.39 Å. The spins form alternating (010) layers, 4.4 Å apart.", "This is the lowest state found from 41 collinear starts. The list's distances and energies, per Sc or Zr atom, are from rougher runs with fewer k-points, on the structure relaxed from parallel spins. With the full k-points, and relaxed only where that promised a gain, this state lies 1.2 meV per Sc or Zr atom below parallel spins. Relaxing this order promised next to no gain, so its structure is the one to which the parallel start relaxed. The list leaves out further states, from +21 up."]}}